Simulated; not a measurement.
{"formula": "SiSe2", "space_group": "I4/mcm", "property": "point defect", "of": {"defect": "O on Se's site"}, "method": {"name": "HSE06 supercell at one k-point, with the atoms held where r²SCAN+rVV10 left them after a search in PBEsol, and corrected for its size", "program": "VASP 6.6.1, with our DFT code for the band gap and the permittivities, and pydefect 0.10.1 for the correction"}, "notes": ["Charges from +2 to −2 were calculated, in a supercell of 48 atoms whose images lie 11.8 Å apart. There, at one mean-value k-point, away from Γ, VASP relaxed 15 defect structures with PBEsol, and then, with r²SCAN+rVV10, the best at each charge that the defect held. A relaxation stops, often at its first step in the second functional, once it is predicted to gain under 4 meV more in the first or 8 meV in the second, and that gain is counted. One that runs out of steps may have up to 50 meV left. The size correction (after Kumagai and Oba) uses a static permittivity of 4.2 to 9.0 by axis.", "VASP then ran HSE06 on one of the defect's structures and on the perfect cell, with the atoms held. Those are the states that were stable in r²SCAN or might become so, and the hybrid hasn't tested any other charge. The valence-band top is the perfect cell's highest level, moved by r²SCAN's step from its k-point to the true top, and the gap of 2.5 eV is HSE06's by our DFT code.", "An electron that might trap itself beside it wasn't sought. Only the nearest neighbours are listed, so longer bonds may be left out.", "The remaining notes are on the crystal's structure and ground state.", "The gap in r²SCAN+rVV10 is typically 20 to 30% too narrow, by our tests."], "caution": "Some of these results are doubtful; see the notes after them.", "structure": {"cell": {"a": 7.822, "c": 5.91}, "sites": [["Si", "4b", 0, 0.5, 0.25], ["Se", "8h", 0.1573, 0.6573, 0]], "relaxed_in": "r²SCAN+rVV10", "starting_structure": "a calculated one from the Materials Project"}, "values": {"host_band_gap_eV": 2.5, "stable_charges": [0], "transition_levels": []}, "ground_state": {"method": "r²SCAN+rVV10", "program": "our DFT code", "energy_above_hull_meV_per_atom": 30, "magnetic_order": "none"}, "notes_on_the_results": {"notes": ["The defect is neutral at every Fermi level, with no level found in the gap. No positive state was found to be stable in the gap. No negative state was found to be stable in the gap.", "Counting from the valence-band top, the study from r²SCAN+rVV10's energies, in the same gap, has no level in the gap.", "At a charge of 0, it has 2 Si at 1.69 Å, where Se had 2 Si at 2.28 Å, and lies 0.8 Å off the site.", "HSE06 often makes so wide a gap too narrow, by a few tenths of an eV or, in the widest, by over 2 eV, so levels may lie further from one edge or both than is given, and one just inside the true gap may be missed.", "The remaining notes are on the crystal's structure and ground state.", "The crystal lies 30 meV per atom above another structure of this formula, one built by analogy with a form of SiS₂, in space group P2_1/c, whose strongest bonds, judged by their lengths, form layers."], "on_the_method": {"known_error": "This sort of defect wasn't checked systematically, but donors' levels deeper than 0.1 eV were 0.3 eV from measured ones on average, and anion vacancies' 0.5 eV."}}, "run_times": {"this_property": ["Our DFT code, r²SCAN single point, 2 runs (6 atoms): 5 s (45 k-points) and 7 s (256 k-points) on 4 vCPUs (AMD EPYC).", "Our DFT code, r²SCAN single point with band energies, 3 runs (6 atoms, 45 k-points): from 5 s (bands at 25 k-points) to 10 s (bands at 60 k-points) on 4 vCPUs (AMD EPYC), summing to 22 s.", "Our DFT code, HSE06 single point with band energies (6 atoms, 45 k-points, bands at 3 k-points): 19 s on 16 vCPUs (Intel Xeon).", "Our DFT code, r²SCAN single point with band energies (6 atoms, 5×5×5 k-mesh, bands at 4 k-points): 5 s on 4 vCPUs (Intel Xeon).", "Our DFT code, r²SCAN DFPT Γ-point phonons, permittivity and Born charges with their ground state (6 atoms, 96 k-points, further k-points of its own for the field's response): 21 s on 16 vCPUs (Intel Xeon).", "pydefect, finite-size charge corrections, 13 runs: 2 to 3 s each on 4 vCPUs, summing to 27 s.", "Its runs, timed or not, include those on the perfect crystal, and the semilocal search for the defect's structures."]}}